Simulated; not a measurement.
{"formula": "Ra2FeNpO6", "space_group": "I4/mmm", "property": "refractive index and optical absorption", "method": {"name": "r²SCAN+U by independent particles, moved to HSE06's gap, without excitons, local fields, phonons or spin–orbit coupling", "program": "dft", "known_error": "We have no test on magnets, and in our tests on 54 other crystals with direct gaps over 1.2 eV, it missed the refractive index measured below the gap by 3% on average."}, "notes": ["In a magnet one shift for all transitions is crude, and those within an ion's own shell, which colour many such crystals, are missing. With Np, spin–orbit coupling could lower the edge by anything from almost nothing to about 1.2 eV, and no value from this spectrum is corrected for that. If p, d or f levels of Np form a band edge, spin–orbit coupling mixes them, which can brighten a weak or forbidden transition, though not one that parity forbids, and can shrink the spread between polarisations. r²SCAN+U misplaces the f levels of Np, so the transitions from or to them are unreliable.", "Spin–orbit coupling, which is left out, splits a partly filled f shell, and may change the gap and this spectrum markedly.", "The onsets share the error of HSE06's gap. We have no test on such magnets, and in our tests on four magnetic dioxides of actinides HSE06 missed the measured gap by 0.3 eV on average.", "Coordinates of k are in the reciprocal axes of the conventional cell.", "The remaining notes are on the crystal's structure and ground state.", "Nearly all the compounds of Ra from which the hull is built are copies of like elements' compounds, so a missing competing phase is likelier than usual.", "A partly filled 5f shell has several states in r²SCAN, and a calculation can end in one that is up to 0.1 eV per atom above the lowest, with another gap and another ranking of the magnetic orders.", "The ground state's moments on neptunium are the spins alone, without the orbital moments that spin–orbit coupling brings. The real moments on neptunium, and their order, may be quite different, or they may vanish.", "r²SCAN puts the filled 5f levels of neptunium too high and the empty ones too low, so the real gap may be much wider than r²SCAN's, as it was by 1.5 to 2 eV in our tests of three dioxides.", "With spin–orbit coupling a gap in r²SCAN+U is usually too narrow, so it needn't be nearer the real one than the gap without.", "r²SCAN+U can choose the wrong magnetic order, or give one to a crystal that really has none.", "With a U, an order of the d orbitals can distort a crystal far more than it really does."], "caution": "Some of these results are doubtful; see the notes after them.", "structure": {"cell": {"a": 6.073, "c": 8.334}, "sites": [["Ra", "4d", 0, 0.5, 0.25], ["Fe", "2a", 0, 0, 0], ["Np", "2b", 0, 0, 0.5], ["O", "4e", 0, 0, 0.2448], ["O", "8h", 0.2607, 0.2607, 0]], "relaxed_in": "r²SCAN+U (U = 2.5 eV on Fe)", "starting_structure": "a guess, made by putting other elements into another crystal's structure, with its cell estimated from like compounds, by learned potentials and a fit to DFT's volumes"}, "values": {"refractive_index_at_long_wavelengths": 2.23, "electronic_permittivity": 4.97, "refractive_index_at_589_nm": 2.37, "refractive_index_at_589_nm_by_polarisation": {"across c": 2.4, "along c": 2.31}, "birefringence_at_long_wavelengths": 0.041, "birefringence_at_589_nm": 0.087, "abbe_number": null, "onset_of_direct_absorption_at_1_per_μm_eV": 2.5, "onset_above_band_gap_eV": 0.65, "onset_of_direct_absorption_at_10_per_μm_eV": 3.57, "direct_absorption_at_589_nm_per_μm": 0, "efficiency_of_an_ideal_solar_cell_0.5_μm_thick_by_direct_absorption_percent": 7.7}, "ground_state": {"method": "r²SCAN+U", "program": "dft", "energy_above_hull_meV_per_atom": 0, "magnetic_order": "ferromagnetic"}, "notes_on_the_results": {"notes": ["Every transition is moved up by 0.96 eV, which makes the least direct gap 2.50 eV, as in HSE06. The band gap in HSE06 is 1.85 eV, and without a phonon or the flip of a spin nothing is absorbed between the two.", "The transition across r²SCAN+U's least direct gap, at the zone-boundary point k = (0.5, 0.5, 0.5), is weak: its Kane energy 2|p|²/m is 0.24 eV, as a mean over polarisations (0.36 across c and 0.00 along c). That is summed over the 2 transitions within about 0.03 eV of the lowest. The first transition at that point whose mean Kane energy is 1 eV or more lies 1.60 eV higher.", "Some polarisation reaches 1 per μm at 2.50 eV, but from 3.04 to 3.21 eV none does, and only at 3.25 eV do they all. By axis, it is first reached at 2.50 eV across c and 3.21 eV along c. In between, the strongest absorption falls back to 0.11 per μm, at 3.09 eV.", "Up to 9 eV, the mean ε₂, smoothed by 0.1 eV, has peaks of 1.1 at 2.7 eV, 5.8 at 4.4 eV and 3.2 at 6.3 eV.", "The mean index rises by 0.2314 from 656 to 486 nm, for an Abbe number of 5.9, which doesn't count, since the crystal absorbs at or near those wavelengths.", "Sunlight (AM1.5G) offers 18.4 mA/cm² above the band gap of 1.85 eV, of which a film 500 nm thick on a mirror, with no reflection at its front, absorbs 5.5 by direct transitions. With only the radiative loss of a perfect absorber with that gap, a film's efficiency would be 7.7%.", "A weaker band lies below the main absorption, and the onset at 1 per μm may be either's.", "The remaining notes are on the crystal's structure and ground state.", "The crystal's relaxation began in space group Fm-3m with 10 atoms in the primitive cell, and didn't keep that symmetry."]}, "run_times": {"this_property": ["HSE06 single point with band energies, 2 runs (10 atoms, 75 k-points, bands at 4 k-points, spin-polarised): 5.6 to 9.2 min each on 16 vCPUs.", "PBEsol+U single point, 2 runs (10 atoms, 16 k-points, spin-polarised): 11 to 13 s each on 4 vCPUs (Intel Xeon).", "PBEsol+U search for the lowest filling of the orbitals (10 atoms, 16 k-points, spin-polarised, light settings): 2.8 min on 4 vCPUs (Intel Xeon).", "r²SCAN+U single point with independent-particle optics, 2 runs (10 atoms, 7×7×7 k-mesh, spin-polarised): 1.8 min (1 k-point for the optics, 43 empty bands) and 18 min (60 empty bands, k·p interpolation between the k-points) on 4 vCPUs (Intel Xeon).", "Together these used 5.5 vCPU-hours."]}}